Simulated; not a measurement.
{"formula": "La2TaS6", "space_group": "P2_1/c", "property": "relaxed structure and formation energy", "method": {"name": "r²SCAN", "program": "dft", "known_error": "On compounds other than oxides and halides in our tests, it missed measured formation enthalpies by 0.06 eV per atom and volumes by 1.6% on average. Its competing phases and elements may have used any of our builds. Put on one zero, their energies agreed within 0.13 meV per atom in nine of ten, but about one magnetic run in fifty ended in another state."}, "notes": ["A learned potential took the relaxation's first steps, and DFT finished it. No distortion of lower symmetry was looked for, except any that an order of spins or orbitals brings, so the crystal may be unstable against one.", "The values with spin–orbit coupling rest on a further run, with no atom moved. All the others leave it out.", "The hull is built from a list of measured and predicted phases of these elements, in the same method. Most of those were relaxed by a learned potential and then loosely by DFT, which in a few left the potential's cell as it was.", "In our tests the cohesive energies of 22 transition metals missed by 0.4 eV per atom on average, and a compound carries its elements' errors in proportion.", "The states at the Fermi level are averaged over about 0.1 eV.", "A label such as S1 counts that element's sites, in the structure's order.", "Our list of phases has no other structure of this formula, so none was compared."], "values": {"formation_energy_eV_per_atom": -1.756, "energy_above_hull_meV_per_atom": 78, "cohesive_energy_eV_per_atom": 5.48, "band_gap_eV": 0.0, "states_at_fermi_level_per_eV_per_atom": 0.48, "unenhanced_sommerfeld_coefficient_mJ_per_K2_per_mol_of_atoms": 1.13, "density_g_per_cm3": 5.13, "volume_Å3_per_atom": 23.41, "magnetic_order": "none", "formation_energy_with_spin_orbit_eV_per_atom": -1.756, "band_gap_with_spin_orbit_eV": 0.0, "states_at_fermi_level_with_spin_orbit_per_eV_per_atom": 0.47, "dimensions_of_bonding": 3, "is_polar": false, "nearest_neighbours_Å": {"Ta–S": 2.42, "La–S": 2.91}, "neighbours": {"La": "9 S (8 at 2.91 to 3.06 and 1 at 3.49 Å)", "Ta": "6 S (2 at 2.42, 2 at 2.44 and 2 at 2.45 Å) [TaS₆ octahedron, angles 85 to 95°]", "S1": "1 Ta at 2.42 Å and 3 La (1 at 2.91, 1 at 2.97 and 1 at 3.49 Å)", "S2": "1 Ta at 2.45 Å and 3 La (1 at 3.00, 1 at 3.04 and 1 at 3.06 Å)", "S3": "1 Ta at 2.44 Å and 3 La (1 at 2.92, 1 at 2.99 and 1 at 3.04 Å)"}, "shortest_distances_of_other_pairs_Å": {"La–Ta": 3.71}, "lowest_mixture_of_other_formulas": [{"formula": "LaS2", "space_group": "Pnma", "share_of_atoms": 0.667, "formation_energy_eV_per_atom": -2.15, "structure_is_from": "the Materials Project"}, {"formula": "TaS2", "space_group": "P6_3/mmc", "share_of_atoms": 0.333, "formation_energy_eV_per_atom": -1.2, "structure_is_from": "the Materials Project"}], "energy_above_that_mixture_meV_per_atom": 78}, "structure": {"cell": {"a": 6.122, "b": 7.596, "c": 10.731, "beta": 122.4}, "sites": [["La", "4e", 0.2918, 0.1097, 0.7417], ["Ta", "2a", 0, 0, 0], ["S", "4e", 0.1667, 0.0253, 0.2611], ["S", "4e", 0.2044, 0.7096, 0.0488], ["S", "4e", 0.3816, 0.1611, 0.0468]], "relaxed_in": "r²SCAN", "before_relaxation": {"source": "a calculated one from the Alexandria database", "space_group": "P2_1/c", "cell": {"a": 6.13, "b": 7.611, "c": 10.703, "beta": 122.53}, "sites": [["La", "4e", 0.2921, 0.1112, 0.7419], ["Ta", "2a", 0, 0, 0], ["S", "4e", 0.1686, 0.0248, 0.2631], ["S", "4e", 0.2044, 0.7085, 0.0488], ["S", "4e", 0.3837, 0.1606, 0.0473]]}}, "notes_on_the_results": {"notes": ["Through its 9 S, La shares faces with 2 La and 2 Ta, edges with 2 La and 1 Ta, and corners with 8 La and 1 Ta. Through its 6 S, Ta shares faces with 4 La, edges with 2 La, and corners with 2 La.", "The formation energy is relative to double hcp La, bcc Ta and orthorhombic S₈.", "No lower state came from starting with parallel spins."]}, "run_times": {"relaxation_and_ground_state": ["The learned potential PET-MAD, first guess at the structure, which DFT may not use (18 atoms): 10 s on 4 vCPUs (AMD EPYC).", "r²SCAN single point, 2 runs (18 atoms): 12 s (72 k-points, light settings) and 18 s (24 k-points, spin-polarised) on 4 vCPUs (AMD EPYC).", "r²SCAN single point, 3 runs (18 atoms): from 8 s to 26 s (both of those: 72 k-points, spin-polarised, light settings) on 16 vCPUs, summing to 51 s.", "r²SCAN relaxation (18 atoms, 96 k-points, 6 steps): 14 s on 16 vCPUs (AMD EPYC).", "r²SCAN single point with band energies (18 atoms, 120 k-points, bands at 168 k-points): 11 s on 16 vCPUs (AMD EPYC).", "r²SCAN single point with density of states (18 atoms, 54 k-points, 432-point k-mesh for the density of states): 12 s on 16 vCPUs (AMD EPYC).", "r²SCAN+SOC single point with density of states (18 atoms, 54 k-points, 432-point k-mesh for the density of states): 56 s on 16 vCPUs (AMD EPYC).", "Together these used 41 vCPU-minutes."]}}